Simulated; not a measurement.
{"formula": "NiRhB", "space_group": "Fdd2", "property": "electric field gradients and quadrupole couplings", "method": {"name": "r²SCAN", "program": "our DFT code", "known_error": "In our tests on 74 crystals, 83 quadrupole couplings of various elements lay typically 10% from the measured ones, and within 25% four times in five, though small ones can be far off."}, "notes": ["The gradients are for atoms at rest. Vzz is the tensor's principal value of largest size. A coupling is the size of eQVzz/h, for the isotope's tabulated quadrupole moment Q (Stone, IAEA, INDC(NDS)-0833, 2021).", "The gradient at Ni is less sure than the known error says. In our repeats of gradients over 0.3 × 10²¹ V/m² that passed our other checks, our DFT code's and VASP's sizes differed by over a quarter at 17 of 48 sites of Ni and 12 of 44 of Ir, against 4% of all others."], "caution": "Some of these results are doubtful; see the notes after them.", "structure": {"cell": {"a": 8.318, "b": 9.635, "c": 6.463}, "sites": [["Ni", "16b", 0.0732, 0.1156, 0], ["Rh", "16b", 0.0322, 0.1336, 0.4336], ["B", "16b", 0.0425, 0.2218, 0.7174]], "relaxed_in": "r²SCAN", "starting_structure": "a calculated one from the Alexandria database"}, "values": {"sites": {"Ni": {"Vzz_1e21_V_per_m2": 0.97, "asymmetry": 0.92, "isotope": "61Ni", "quadrupole_coupling_size_MHz": 3.78, "highest_NQR_line_MHz": 2.14}, "Rh": {"Vzz_1e21_V_per_m2": -5.89, "asymmetry": 0.58}, "B": {"Vzz_1e21_V_per_m2": 0.64, "asymmetry": 0.96, "Vzz_axis": "at 80° to its shortest bond (to Rh)", "isotope": "11B", "quadrupole_coupling_size_MHz": 0.627, "highest_NQR_line_MHz": 0.358}}}, "ground_state": {"method": "r²SCAN", "program": "our DFT code", "energy_above_hull_meV_per_atom": 59, "magnetic_order": "none"}, "notes_on_the_results": {"notes": ["By Löwdin's projections, B's p orbital along the axis of Vzz holds 0.85 electrons, and the two across it 0.88 each on average. These counts move charge from anions to cations, so they compare only between sites with like neighbours, and to about 0.03 electron. In our tests an imbalance of under 0.2 electron followed the gradient poorly.", "At Ni and Rh, a coarser mesh of k-points may change the gradient by up to a quarter, or by 0.04 × 10²¹ V/m² where it is small.", "Where the asymmetry is near 1, Vzz's sign and axis say little.", "The remaining notes are on the crystal's structure and ground state.", "Another structure of this formula, one from Alexandria in space group C2/m, lies 17 meV per atom below the crystal."]}, "run_times": {"this_property": ["Our DFT code, r²SCAN single point with electric field gradients, 2 runs (12 atoms): 18 s (720 k-points) and 31 s (1,536 k-points) on 16 vCPUs (Intel Xeon).", "Our DFT code, r²SCAN single point (12 atoms, 720 k-points): 20 s on 16 vCPUs (Intel Xeon).", "Together these used 18 vCPU-minutes."]}}